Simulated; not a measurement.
{"reaction": "Sn(iBu)Cl3 → SnCl3 + iBu", "what": "Loss of iBu from trichloro(isobutyl)tin as a radical, in the gas", "ligands": {"iBu": "isobutyl"}, "about": "Each species is calculated as one uncharged molecule in vacuum, in its lowest form found, whatever its form in a real solid, liquid or vapour. Molecules are chosen to fill series, and some have never been made.", "series": ["Loss of iBu from M(iBu)Cl3 as a radical, in the gas", "Loss of X from SnCl3X as a radical, in the gas", "Loss of iBu from Sn(iBu)Z3 as a radical, in the gas"], "method": {"program": "The DFT code, in Gaussian basis sets, with all electrons and scalar relativity (X2C).", "structures": "Shapes, conformers and spins were searched with the learned potential OrbMol-v2. The lowest few of each spin were then relaxed in PBE0-D3(BJ), which also gave the harmonic vibrations. That used x2c-TZVPPall on C and H, and the energies' basis on other atoms.", "energies": "Single points on those structures, each with a search for lower electronic states, in x2c-TZVPPall (quadruple zeta from K on) with added diffuse functions, and with no counterpoise correction. Open shells are unrestricted, and so is a singlet where that lowers it. Each species has the spin that is lowest in ωB97M-V, which is the main method. ωB97M(2) is a double hybrid.", "CCSD(T)": "On restricted Hartree–Fock orbitals, in x2c-TZVPPall, plus MP2's change on going to x2c-QZVPPall with added diffuse functions. Hf to Hg instead have cc-pwCVTZ-PP and cc-pwCVQZ-PP, with core potentials. The valence is correlated, with any shells just under it, and the rest is frozen. It isn't extrapolated to a complete basis.", "thermal_terms": "An ideal gas at 1 bar, of rigid rotors with PBE0-D3(BJ)'s unscaled harmonic vibrations. The entropy of modes under about 100 cm⁻¹ is damped by Grimme's formula. Only one conformer counts, so entropies and free energies of floppy molecules are rough. All the methods share these terms, and the spin–orbit shift.", "charges_and_bond_orders": "Intrinsic charges and spin populations come from the DFT code's own form of intrinsic atomic orbitals, and bond orders are Wiberg–Mayer indices in similar orbitals.", "spin_orbit_coupling": "Its shift is that of self-consistent two-component PBE0, in a triple-zeta basis with spin–orbit core potentials on heavy atoms. A light degenerate radical has its first-order lowering instead, and a free F, Cl or Br atom has its hydride's shift plus that lowering (an atom's from the DFT code's built-in PBE atom)."}, "check_against_measurements": "On 36 measured main-group bond enthalpies (nearly all to H, halogens or alkyls, and none of them to Ga or In), ωB97M-V is off by a mean of 10 kJ/mol (3.1%), and passes the marks that were set beforehand. Its changes between like molecules are 18% off, and 40 of the 40 clear ones have the right sign. The other methods' mean errors are PBE0-D3(BJ) 4.7% on 39, r²SCAN-D4 5.4% on 39, ωB97M(2) 3.3%, CCSD(T) 3.3% on 38. Cases that the two ωB97M functionals were probably fitted to don't count for those.", "check_of_the_search": "Of 139 random reactions that were searched again, with 2.5 times the effort and other random starts, 0 of 263 species and 2 of 32 saddles came out over 4 kJ/mol lower. The largest fall in a barrier was 41 kJ/mol (13%). The reaction enthalpies moved by a mean of 0.1 kJ/mol (0.04%). That leaves out 1 whose repeat hadn't ended.", "products_less_reactants": {"enthalpy_at_298_K_kJ_per_mol": {"ωB97M-V": 280.7, "PBE0-D3(BJ)": 268.0, "r²SCAN-D4": 249.0, "ωB97M(2)": 289.6, "CCSD(T)": 287.6}, "agreement": "The 5 values agree on its sign. They span 41 kJ/mol, or 14% of ωB97M-V's.", "its_parts_kJ_per_mol": {"ωB97M-V electronic energy": 293.8, "spin–orbit shift": 0.0, "PBE0-D3(BJ) zero-point energy": -14.8, "heating to 298 K": 1.7}, "PBE0-D3(BJ)_entropy_at_298_K_J_per_mol_K": 189, "ωB97M-V_Gibbs_energy_at_1_bar_kJ_per_mol": {"298 K": 224, "500 K": 183, "700 K": 142}, "D3(BJ)_dispersion's_part_of_PBE0's_value_kJ_per_mol": 16.8}, "the_broken_bond_in_PBE0-D3(BJ)": {"ligand": "iBu", "distances_Å": {"Sn–C": 2.133}, "bond_order": 0.85, "relaxed_force_constant_N_per_m": 207, "ligand's_intrinsic_charge_e": -0.15, "ligand's_Bader_charge_e": -0.19, "electronic_energy_to_part_the_unrelaxed_fragments_kJ_per_mol": 306, "their_relaxation_afterwards_kJ_per_mol": {"the rest": -1, "the ligand": -25}}, "ceilings_on_the_rate": {"method": "A rough ceiling, as no path was searched: the equilibrium constant, times the rate at which the two products would rejoin if every collision of hard spheres 5 Å across did so, and at most kT/h. A barrier to rejoining, a change of spin or the need to line up makes the real rate lower, perhaps by powers of ten. It's the forward rate alone, in the high-pressure limit, so a small molecule at a reactor's pressure can be far slower, and a surface far faster. The rates aren't checked against measurements, and an error of 10 kJ/mol changes one 8-fold at 300 °C. The methods share their entropies, whose error can be tenfold too, and isn't in the spread.", "200 °C": {"log10_of_the_rate_per_s": {"ωB97M-V": -11.1, "PBE0-D3(BJ)": -9.7, "r²SCAN-D4": -7.6, "ωB97M(2)": -12.1, "CCSD(T)": -11.8}, "spread_across_methods_in_powers_of_ten": 4.5, "in_ωB97M-V": {"set_by": "the products' parting", "ΔH_kJ_per_mol": 280, "log10_of_the_prefactor_of_exp(−ΔH/RT)_per_s": 19.8}}, "300 °C": {"log10_of_the_rate_per_s": {"ωB97M-V": -5.6, "PBE0-D3(BJ)": -4.5, "r²SCAN-D4": -2.7, "ωB97M(2)": -6.4, "CCSD(T)": -6.3}, "spread_across_methods_in_powers_of_ten": 3.7, "in_ωB97M-V": {"set_by": "the products' parting", "ΔH_kJ_per_mol": 279, "log10_of_the_prefactor_of_exp(−ΔH/RT)_per_s": 19.8}}, "400 °C": {"log10_of_the_rate_per_s": {"ωB97M-V": -1.8, "PBE0-D3(BJ)": -0.8, "r²SCAN-D4": 0.7, "ωB97M(2)": -2.5, "CCSD(T)": -2.3}, "spread_across_methods_in_powers_of_ten": 3.2, "in_ωB97M-V": {"set_by": "the products' parting", "ΔH_kJ_per_mol": 278, "log10_of_the_prefactor_of_exp(−ΔH/RT)_per_s": 19.8}}}, "species": [{"species": "Sn(iBu)Cl3", "name": "trichloro(isobutyl)tin", "formula": "C4H9Cl3Sn", "spin": "singlet", "starts_relaxed": {"by the learned potential": 24, "by DFT, until clearly higher": 3}, "in_PBE0-D3(BJ)": {"bonds_to_the_centre": [{"ligand": "iBu", "count": 1, "distances_Å": {"Sn–C": 2.133}, "bond_order": 0.85, "relaxed_force_constant_N_per_m": 207, "ligand's_intrinsic_charge_e": -0.15}, {"ligand": "Cl", "count": 3, "distances_Å": {"Sn–Cl": 2.316}, "bond_order": 0.82, "relaxed_force_constant_N_per_m": 226, "ligand's_intrinsic_charge_e": -0.37}], "angles_degrees": {"C–Sn–Cl": [112, 114], "Cl–Sn–Cl": [106]}, "centre's_charge_e": {"intrinsic": 1.25, "Bader": 1.9}, "dipole_moment_D": 4.16, "highest_filled_level_eV": -8.63, "orbital_gap_eV": 6.7, "zero_point_energy_kJ_per_mol": 329.3, "entropy_at_298_K_J_per_mol_K": 472, "strongest_harmonic_infrared_bands_[cm⁻¹,km/mol]": [[365, 31], [379, 134], [3040, 39], [3106, 24], [3128, 51]], "atoms_Å": "Sn 0.000 0.000 0.000; C 2.310 0.541 -2.470; C 2.600 -0.611 -1.522; C 4.092 -0.921 -1.480; C 2.105 -0.321 -0.111; H 1.238 0.725 -2.583; H 2.706 0.333 -3.466; H 2.770 1.466 -2.112; H 2.079 -1.500 -1.894; H 4.308 -1.762 -0.818; H 4.656 -0.056 -1.120; H 4.463 -1.171 -2.476; H 2.306 -1.144 0.578; H 2.562 0.584 0.298; Cl -0.640 2.202 -0.324; Cl -0.867 -0.617 2.057; Cl -1.136 -1.247 -1.591"}}, {"species": "SnCl3", "name": "tin trichloride", "formula": "Cl3Sn", "spin": "doublet", "⟨S²⟩_in_ωB97M-V": 0.755, "starts_relaxed": {"by the learned potential": 16, "by DFT, until clearly higher": 3}, "in_PBE0-D3(BJ)": {"bonds_to_the_centre": [{"ligand": "Cl", "count": 3, "distances_Å": {"Sn–Cl": 2.331}, "bond_order": 0.89, "relaxed_force_constant_N_per_m": 207, "ligand's_intrinsic_charge_e": -0.33}], "angles_degrees": {"Cl–Sn–Cl": [108]}, "centre's_charge_e": {"intrinsic": 1.0, "Bader": 1.58}, "centre's_intrinsic_spin_population": 0.59, "dipole_moment_D": 1.97, "highest_filled_level_eV": -7.72, "orbital_gap_eV": 2.65, "zero_point_energy_kJ_per_mol": 8.3, "entropy_at_298_K_J_per_mol_K": 348, "strongest_harmonic_infrared_bands_[cm⁻¹,km/mol]": [[118, 6], [345, 10], [366, 146]], "atoms_Å": "Sn 0.000 0.000 0.000; Cl -1.473 1.237 1.317; Cl 0.089 1.012 -2.099; Cl 2.119 0.175 0.958"}}, {"species": "iBu", "name": "isobutyl radical", "formula": "C4H9", "smiles": "[CH2]C(C)C", "spin": "doublet", "⟨S²⟩_in_ωB97M-V": 0.753}], "run_times": ["search over shapes, conformers and spins, with the learned potential OrbMol-v2, 3 runs (4 to 17 atoms): 23 to 83 s each on 4 vCPUs (AMD EPYC).", "PBE0-D3(BJ) relaxations and vibrations, in the DFT code (17 atoms): 476 s on 8 vCPUs (AMD EPYC).", "single points in four functionals, with PBE0's charges and bond orders, in the DFT code (17 atoms): 160 s on 8 vCPUs (AMD EPYC).", "PBE0-D3(BJ) relaxations and vibrations, in the DFT code, 2 runs (4 to 13 atoms): 43 to 277 s each on 4 vCPUs (AMD EPYC).", "single points in four functionals, with PBE0's charges and bond orders, in the DFT code, 2 runs (4 to 13 atoms): 35 to 46 s each on 4 vCPUs (AMD EPYC).", "PBE0 single points without and with spin–orbit coupling, in the DFT code (17 atoms): 18 s on 8 vCPUs (AMD EPYC).", "CCSD(T) in a triple-zeta basis, and MP2 in a quadruple-zeta one, in the DFT code (17 atoms): 256 s on 32 vCPUs (AMD EPYC).", "PBE0 single points without and with spin–orbit coupling, in the DFT code, 2 runs (4 to 13 atoms): 27 to 43 s each on 4 vCPUs (AMD EPYC).", "CCSD(T) in a triple-zeta basis, and MP2 in a quadruple-zeta one, in the DFT code, 2 runs (4 to 13 atoms): 57 to 80 s each on 8 vCPUs (AMD EPYC).", "PBE0-D3(BJ) single points of the two unrelaxed fragments, in the DFT code (4 atoms): 9 s on 4 vCPUs (AMD EPYC)."]}